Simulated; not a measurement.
{"formula": "MgTiNiIr", "space_group": "F-43m", "property": "Mössbauer parameters", "of": {"nucleus": "193Ir"}, "method": {"name": "r²SCAN", "program": "dft", "known_error": "In our tests its isomer shifts missed 7 measured ones by 0.12 mm/s on average, of a range of 2.5, but none was in an alloy."}, "notes": ["The parameters are for atoms at rest. They are calculated with harder PAW data than usual. Velocities are for the γ ray of 73 keV.", "The hyperfine field rests on the calculated magnetic order, leaves out its orbital and dipolar parts, which can be as large, and isn't given as a value. It has hardly been tested at this nucleus, and may be several times off.", "The isomer shift is against Ir metal, from the density at the nucleus by a straight line that is fitted to the measured shifts of 7 sites. So few sites make the known error itself unsure, and five of them are complex ions, which we calculated in salts of our own choice.", "The values leave out spin–orbit coupling."], "caution": "The crystal's structure or ground state is in some doubt; see the notes after the results.", "structure": {"cell": {"a": 6.086}, "sites": [["Mg", "4a", 0, 0, 0], ["Ti", "4b", 0.5, 0.5, 0.5], ["Ni", "4c", 0.25, 0.25, 0.25], ["Ir", "4d", 0.75, 0.75, 0.75]], "relaxed_in": "r²SCAN", "starting_structure": "a calculated one from the Alexandria database"}, "values": {"sites": {"Ir": {"isomer_shift_mm_per_s": 1.69, "quadrupole_splitting_mm_per_s": 0, "contact_hyperfine_field_T": null}}}, "ground_state": {"method": "r²SCAN", "program": "dft", "energy_above_hull_meV_per_atom": 36, "magnetic_order": "ferromagnetic", "kind_of_order_is_decided_in_this_method": false}, "notes_on_the_results": {"notes": ["At Ir the calculation gives a contact hyperfine field of +91.2 T, counted as positive along the crystal's net spin moment.", "By Löwdin's projections, Ir's d orbitals hold 8.30 electrons. These counts move charge from anions to cations, so they compare only between sites with like neighbours, and to about 0.03 electron.", "The remaining notes are on the crystal's structure and ground state.", "The magnetic order is undecided, since the lowest states are too close to rank with confidence. DFT often gives a metal weak moments that the real one lacks, so this one's may not be real."]}, "run_times": {"this_property": ["r²SCAN single point with electric field gradients (4 atoms, 26×26×26 k-mesh, spin-polarised, 800 eV cutoff): 2.1 min on 16 vCPUs (AMD EPYC).", "r²SCAN single point with electric field gradients (4 atoms, 19×19×19 k-mesh, spin-polarised, 800 eV cutoff): 3.2 min on 4 vCPUs (AMD EPYC).", "r²SCAN single point (4 atoms, 16×16×16 k-mesh, spin-polarised): 78 s on 4 vCPUs (AMD EPYC).", "Together these used 52 vCPU-minutes."]}}